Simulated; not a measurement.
{"formula": "SrCa2In2Ge", "space_group": "Cmcm", "property": "surface energy and work function", "of": {"face": "(0 0 1)", "termination": "In, with Ca at 0.19 Å beneath it as cut"}, "method": {"name": "r²SCAN on a slab", "program": "dft", "known_error": "In our r²SCAN tests, work functions were 0.2 eV too low on average and up to 0.7 (37 faces of 16 crystals), and five elements' mean surface energies within 21% of measurement; compounds' are untested."}, "notes": ["The surface stress is rough: in our test on one face of a metal, it went from 0.8 to 1.9 N/m with the mesh and the thickness.", "The cut breaks 14.9 Ca–In (3.39 Å) and 3.7 In–In (2.92 Å) bonds per nm², for the two new faces together.", "The slab is bare and stoichiometric. A learned potential (PET-OMat) chose its cut and starting positions, from which r²SCAN relaxed it. A reconstruction may have been missed, and no other thickness was tried."], "structure": {"cell": {"a": 4.571, "b": 11.782, "c": 13.56}, "sites": [["Sr", "4c", 0, 0.1554, 0.25], ["Ca", "8f", 0, 0.131, 0.5965], ["In", "8f", 0, 0.4198, 0.5823], ["Ge", "4c", 0, 0.4367, 0.25]], "relaxed_in": "r²SCAN", "starting_structure": "a calculated one from the Materials Project", "slab": {"atoms": 12, "thickness_A": 13.6, "surface_cell": {"a": 4.57, "b": 6.32, "gamma": 68.8}}}, "values": {"surface_energy_J_per_m2": 0.81, "work_function_eV": 3.56, "tensile_surface_stress_averaged_over_directions_N_per_m": 0.0, "outer_atoms_move_out_from_slab_middle_A": {"In": -0.03}}, "ground_state": {"method": "r²SCAN", "program": "dft", "energy_above_hull_meV_per_atom": 60, "magnetic_order": "none"}, "run_times": {"this_property": ["The learned potential PET-OMat, first guess at the structure, which DFT may not use (12 atoms): 10 s on 4 vCPUs (AMD EPYC).", "The learned potential PET-OMat, screening and relaxations of candidate slabs, 3 runs (at most 112 atoms): from 30 s (1 face) to 7.3 min (14 faces) on 16 vCPUs (AMD EPYC), summing to 8.4 min.", "r²SCAN relaxation in a fixed cell, 3 runs (cell with vacuum): from 16 s (12 atoms, 64 k-points, 4 steps) to 70 s (60 atoms, 12 k-points, 6 steps) on 16 vCPUs (AMD EPYC), summing to 1.9 min.", "r²SCAN single point, 6 runs: from 17 s (12 atoms, 144 k-points, cell with vacuum) to 68 s (60 atoms, 20 k-points, cell with vacuum) on 16 vCPUs (AMD EPYC), summing to 3.8 min.", "Together these used 3.8 vCPU-hours.", "These runs were for 3 cuts of its faces together."]}}